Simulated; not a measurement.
{"material": "amorphous La₀.₆Lu₀.₄O₁.₅ on monolayer MoS₂", "family": "amorphous insulators on monolayer channels", "design": {"channel": "MoS2", "host": "La", "guest": "Lu", "share": 0.4, "nitrogen": 0}, "what": "one cell of amorphous La₀.₆Lu₀.₄O₁.₅", "formula": "La23Lu15O57", "method": "Quenched from the melt with the learned potential PET-MAD, which also gave the vibrations, and relaxed with its cell in r²SCAN (our DFT code). The gap with vibrations is from one snapshot, so its difference from the gap at rest is noisy. A gap is at Γ. It passes over one filled level for every 20 anions, and up to as many empty ones that are spread over fewer than ten atoms. The optical permittivity is from r²SCAN in VASP.", "check_against_measurements": {"summary": "This method failed its check, against 20 barriers for holes by photoemission on MoS₂ and WS₂ of one or more layers. A change of insulator was 1.31 eV off (root mean square), where 0.5 was allowed and predicting no change gives 1.28. The values were 1.0 eV off, and the worst, one each of TiO₂ and ZnO, 2.5 eV. Three changes of channel on silica were 0.95 eV off, against 0.57. Six conduction edges by internal photoemission were from 0.4 eV too low to 1.4 eV too high. These figures are from before hydrogen was tethered to the anions in the melt. The channel's gap, which the barrier for electrons subtracts, is unchecked, as are the density, the permittivity and the bonds.", "properties": {}}, "caveats": ["By our own rule, a cell is partly crystallised if its cations' strongest Bragg peak is over half a perfect crystal's. Glassy ones have 0.15 to 0.4 of it, and some lie between.", "The hybrid's gaps of these glasses can miss those of real films by about 2 eV either way. Silica's is 9.9 eV against a measured 8.9 (Afanas'ev and Stesmans, 2000)."], "quench_ps": 13.8, "partly_crystallised": true, "density_g_cm3": 7.507, "optical_permittivity_zz": 4.201, "gap_ev": {"r2scan": 3.888, "hse06": 4.935, "dielectric_dependent_pbe0": 5.567, "dielectric_dependent_pbe0_with_vibrations": 5.248}, "cations": {"La": {"anions_around": 6.783, "median_bond_angstrom": 2.476}, "Lu": {"anions_around": 5.8, "median_bond_angstrom": 2.213}}, "largest_force_left_ev_angstrom": 0.037, "structure_from_learned_potential": {"lattice_angstrom": [[11.461, 0.0, 0.0], [0.0, 11.461, 0.0], [0.0, 0.0, 11.461]], "sites_fractional": [["La", 0.2339, 0.1768, 0.6272], ["O", 0.639, 0.6661, 0.9908], ["La", 0.9351, 0.6144, 0.3627], ["La", 0.0722, 0.2999, 0.3664], ["O", 0.4887, 0.844, 0.7025], ["La", 0.3763, 0.4082, 0.4341], ["La", 0.5245, 0.6602, 0.6131], ["O", 0.6591, 0.0459, 0.6284], ["O", 0.2223, 0.3277, 0.2023], ["Lu", 0.3139, 0.0628, 0.3478], ["O", 0.2102, 0.0681, 0.9833], ["O", 0.1773, 0.4771, 0.4192], ["O", 0.0761, 0.0055, 0.5566], ["La", 0.4527, 0.6209, 0.0268], ["O", 0.8479, 0.9135, 0.5049], ["La", 0.5528, 0.994, 0.1181], ["O", 0.6413, 0.4958, 0.6837], ["La", 0.6462, 0.1837, 0.3452], ["O", 0.2301, 0.7176, 0.7082], ["O", 0.2429, 0.9609, 0.7621], ["O", 0.314, 0.4538, 0.0089], ["Lu", 0.3719, 0.116, 0.8851], ["O", 0.7006, 0.2854, 0.5058], ["Lu", 0.191, 0.8719, 0.6072], ["La", 0.0199, 0.9228, 0.3799], ["Lu", 0.9821, 0.4086, 0.6552], ["O", 0.7757, 0.6678, 0.4955], ["Lu", 0.4915, 0.9773, 0.5615], ["O", 0.513, 0.3348, 0.2922], ["O", 0.4834, 0.1019, 0.4206], ["O", 0.445, 0.1804, 0.0645], ["Lu", 0.7284, 0.4681, 0.5263], ["O", 0.9171, 0.4585, 0.492], ["O", 0.764, 0.7867, 0.7939], ["La", 0.8827, 0.1178, 0.5764], ["O", 0.7711, 0.5547, 0.2301], ["O", 0.2341, 0.2463, 0.825], ["O", 0.3834, 0.9334, 0.2208], ["Lu", 0.6054, 0.2796, 0.996], ["Lu", 0.5874, 0.5193, 0.2599], ["O", 0.6608, 0.14, 0.8704], ["O", 0.8858, 0.6599, 0.0114], ["La", 0.6313, 0.9447, 0.8109], ["O", 0.1468, 0.0261, 0.2656], ["O", 0.5521, 0.4416, 0.0819], ["La", 0.8499, 0.2041, 0.8817], ["O", 0.6977, 0.1714, 0.1267], ["O", 0.0699, 0.7425, 0.5119], ["Lu", 0.8802, 0.8267, 0.9398], ["O", 0.3915, 0.3395, 0.6209], ["O", 0.9556, 0.2326, 0.0635], ["O", 0.4805, 0.2933, 0.8562], ["La", 0.2032, 0.8979, 0.1136], ["O", 0.009, 0.4665, 0.2467], ["O", 0.0685, 0.4693, 0.0006], ["O", 0.0504, 0.2561, 0.5699], ["O", 0.4548, 0.9417, 0.9341], ["La", 0.8876, 0.4457, 0.0907], ["O", 0.9226, 0.5747, 0.744], ["La", 0.3452, 0.4298, 0.7994], ["O", 0.2548, 0.7343, 0.9795], ["O", 0.3575, 0.6259, 0.5049], ["O", 0.9114, 0.1219, 0.3548], ["O", 0.847, 0.2952, 0.7092], ["La", 0.5815, 0.242, 0.6813], ["Lu", 0.186, 0.5991, 0.5597], ["O", 0.8624, 0.7974, 0.2749], ["La", 0.7357, 0.5656, 0.8477], ["Lu", 0.7394, 0.7242, 0.136], ["O", 0.7571, 0.3822, 0.9424], ["La", 0.1881, 0.5452, 0.1784], ["O", 0.9405, 0.0605, 0.7772], ["La", 0.0957, 0.6228, 0.8607], ["La", 0.8927, 0.7664, 0.6414], ["O", 0.9991, 0.9423, 0.0275], ["O", 0.2547, 0.2214, 0.4301], ["La", 0.3936, 0.7529, 0.3377], ["O", 0.5456, 0.817, 0.4696], ["O", 0.0203, 0.8156, 0.8119], ["O", 0.1524, 0.4835, 0.7045], ["O", 0.5756, 0.7143, 0.2289], ["O", 0.3127, 0.9294, 0.4806], ["O", 0.1868, 0.7404, 0.2534], ["Lu", 0.7174, 0.8382, 0.3967], ["O", 0.6823, 0.9822, 0.2808], ["O", 0.43, 0.1001, 0.7008], ["O", 0.74, 0.9049, 0.0395], ["La", 0.1498, 0.2705, 0.0188], ["Lu", 0.0857, 0.9874, 0.8607], ["La", 0.8628, 0.0564, 0.1622], ["O", 0.5711, 0.5213, 0.4431], ["Lu", 0.3508, 0.8054, 0.8264], ["O", 0.3891, 0.546, 0.2379], ["O", 0.44, 0.6262, 0.8217], ["Lu", 0.3992, 0.3459, 0.1439]]}, "structure_after_r2scan": {"lattice_angstrom": [[11.44, -0.292, -0.159], [-0.292, 11.039, 0.029], [-0.159, 0.029, 11.801]], "sites_fractional": [["La", 0.2294, 0.1837, 0.6222], ["O", 0.6517, 0.6639, 0.9941], ["La", 0.9581, 0.6249, 0.3582], ["La", 0.0633, 0.3015, 0.3689], ["O", 0.4763, 0.8449, 0.695], ["La", 0.3761, 0.4103, 0.4299], ["La", 0.5192, 0.6577, 0.6159], ["O", 0.6501, 0.057, 0.6249], ["O", 0.229, 0.3099, 0.2034], ["Lu", 0.3101, 0.0687, 0.3361], ["O", 0.2237, 0.0425, 0.9838], ["O", 0.1818, 0.4732, 0.4232], ["O", 0.0715, 0.9945, 0.6188], ["La", 0.4642, 0.6181, 0.0279], ["O", 0.8423, 0.921, 0.5023], ["La", 0.5529, 0.9876, 0.1164], ["O", 0.6494, 0.4943, 0.6755], ["La", 0.6494, 0.1898, 0.345], ["O", 0.2307, 0.7061, 0.7144], ["O", 0.2594, 0.9537, 0.7738], ["O", 0.3218, 0.4412, 0.0118], ["Lu", 0.3718, 0.1015, 0.878], ["O", 0.7092, 0.2897, 0.5089], ["Lu", 0.2032, 0.8674, 0.6164], ["La", 0.0205, 0.9465, 0.3982], ["Lu", 0.975, 0.4035, 0.6549], ["O", 0.7915, 0.6761, 0.4868], ["Lu", 0.4853, 0.9835, 0.555], ["O", 0.5142, 0.3375, 0.2944], ["O", 0.4822, 0.1022, 0.4089], ["O", 0.4469, 0.1703, 0.0622], ["Lu", 0.7347, 0.4847, 0.5208], ["O", 0.9271, 0.4679, 0.4915], ["O", 0.7576, 0.7781, 0.7838], ["La", 0.8594, 0.1178, 0.5868], ["O", 0.7822, 0.5605, 0.2326], ["O", 0.2003, 0.2092, 0.8249], ["O", 0.3717, 0.9276, 0.215], ["Lu", 0.6052, 0.279, 0.9935], ["Lu", 0.5955, 0.5273, 0.2614], ["O", 0.655, 0.143, 0.8683], ["O", 0.9004, 0.6801, 0.005], ["La", 0.6352, 0.9451, 0.7991], ["O", 0.1338, 0.0265, 0.2527], ["O", 0.5605, 0.4398, 0.0891], ["La", 0.8509, 0.1859, 0.8952], ["O", 0.6954, 0.1733, 0.1244], ["O", 0.0751, 0.7417, 0.5184], ["Lu", 0.8811, 0.8573, 0.9204], ["O", 0.3861, 0.3633, 0.6232], ["O", 0.9498, 0.2393, 0.0907], ["O", 0.4713, 0.291, 0.856], ["La", 0.1871, 0.8843, 0.1114], ["O", 0.0164, 0.471, 0.2442], ["O", 0.0671, 0.4602, 0.9996], ["O", 0.0409, 0.2514, 0.5665], ["O", 0.4689, 0.9335, 0.9284], ["La", 0.8877, 0.4444, 0.0926], ["O", 0.919, 0.5754, 0.7378], ["La", 0.329, 0.4252, 0.8102], ["O", 0.259, 0.7193, 0.9862], ["O", 0.3526, 0.6337, 0.507], ["O", 0.9167, 0.1253, 0.3633], ["O", 0.8544, 0.2774, 0.7256], ["La", 0.5791, 0.2584, 0.6854], ["Lu", 0.1834, 0.5885, 0.5662], ["O", 0.8807, 0.8246, 0.2729], ["La", 0.7377, 0.5682, 0.845], ["Lu", 0.7612, 0.7318, 0.1295], ["O", 0.7618, 0.3785, 0.9397], ["La", 0.194, 0.5359, 0.161], ["O", 0.8762, 0.0128, 0.7809], ["La", 0.084, 0.6207, 0.8639], ["La", 0.8996, 0.7806, 0.6415], ["O", 0.9892, 0.0086, 0.9923], ["O", 0.2476, 0.2171, 0.4303], ["La", 0.3917, 0.7503, 0.3355], ["O", 0.5456, 0.8207, 0.4689], ["O", 0.0319, 0.8209, 0.8212], ["O", 0.1448, 0.4692, 0.7101], ["O", 0.5978, 0.73, 0.2306], ["O", 0.2945, 0.9439, 0.4754], ["O", 0.1797, 0.7242, 0.2505], ["Lu", 0.7136, 0.8308, 0.3871], ["O", 0.6825, 0.989, 0.2818], ["O", 0.4229, 0.1094, 0.687], ["O", 0.7494, 0.9122, 0.0414], ["La", 0.1399, 0.2302, 0.0379], ["Lu", 0.0935, 0.0087, 0.8298], ["La", 0.8617, 0.0551, 0.1698], ["O", 0.5735, 0.5326, 0.44], ["Lu", 0.3538, 0.7957, 0.8337], ["O", 0.398, 0.5557, 0.2349], ["O", 0.446, 0.6162, 0.8257], ["Lu", 0.4045, 0.3338, 0.144]]}, "run_times": ["r²SCAN and HSE06 on the channel in our DFT code, 2 runs (3 to 12 atoms): 8 to 30 s each on 16 vCPUs (AMD EPYC, Intel Xeon).", "melt, quench and vibrations of the glass with PET-MAD, 6 runs (95 atoms): 1,756 to 2,484 s each on 4 vCPUs (AMD EPYC).", "r²SCAN relaxation of the glass in our DFT code, 6 runs (95 atoms): 167 to 783 s each on 16 vCPUs (AMD EPYC).", "levels of the glass in our DFT code, once with HSE06 and twice with dielectric-dependent PBE0, 6 runs (95 atoms): 409 to 747 s each on 16 vCPUs (AMD EPYC, Intel Xeon).", "melt and quench of the film with PET-MAD, 16 runs (112 atoms): 1,248 to 2,432 s each on 4 vCPUs (AMD EPYC).", "relaxation of the sheet on the film with PET-MAD and D3, 16 runs (148 atoms): 366 to 640 s each on 4 vCPUs (AMD EPYC).", "r²SCAN+rVV10 relaxation of the stack in our DFT code, 16 runs (148 atoms): 103 to 236 s each on 16 vCPUs (AMD EPYC, Intel Xeon)."]}